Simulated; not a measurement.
{"property": "binding of a point defect to a dislocation", "host": "Si", "host_structure": "diamond-cubic", "dislocation": "30° Shockley partial", "burgers_vector": "1/6⟨112⟩, 2.22 Å long", "line": "⟨110⟩", "glide_plane": "{111}", "form": "glide set, with its core atoms paired along the line", "defect": "interstitial Ru", "series": ["Interstitials at the 30° Shockley partial in Si, by defect", "Interstitial Ru at the dislocations of Si, by dislocation", "Interstitial Ru at the 30° Shockley partial in diamond-cubic elements, by host"], "definition": "The defect's energy in the perfect crystal less that at its best place found at the core, each over the same cell without it, so that a positive value means attraction. The defect is defined by the atoms added and removed, and may take any shape. The main value has the Fermi level at the middle of each method's own gap, and on each side the charge that HSE06 makes stable there, among those found. The cores' own bands keep their filling.", "cell": "A periodic cell of 576 atoms, 15.4 Å long along the line, has two straight dislocations of opposite sign, joined by a ribbon of intrinsic stacking fault. Each lies 18 Å from the nearest other, and the cell was strained to cancel its mean stress, except along the line. One dislocation takes the defect.", "method": "Plane-wave PAW DFT in our DFT code, at 0 K, with no vibrations or spin–orbit coupling. Every run has a cutoff of 330 eV (the middle of its fade, and below the program's default for many elements) and Gaussian smearing of 0.01 eV. r²SCAN relaxed the structures, at its own lattice. The values in HSE06 and a dielectric-dependent r²SCAN hybrid (8.5% exact exchange, which is 1/ε∞ in r²SCAN) are single points on those. Each supercell's energy follows our DFT code's search for lower electronic states, magnetic ones included. The reference is a perfect supercell of 576 atoms with the same length along the line. Forces are under 0.02 eV/Å, at the k-point (¼, ¼, ¼). Charged cells have Kumagai and Oba's correction, with r²SCAN's static permittivity (a mean of 11.7), and the two cells are aligned by the potential at the atoms farthest from the cores. A charge counts only where our own test finds its carriers bound to the defect, and not spread through the cell or along a core. A carrier that only a hybrid's own relaxation would trap is missed.", "search": "At the core the learned potential PET-MAD made 96 relaxations, from unlike hollows and other places and from random leaps. At each charge of the main search another learned potential relaxed 76 starts. In 216 more in all, the interstitial had changed places with a near atom. DFT relaxed 21 structures: the lowest of those, and at other charges its own lowest. The perfect crystal was searched likewise, with 5 in DFT.", "known_errors": "This kind of calculation missed its small check against measurements. In Si, r²SCAN binds neutral O 44% and neutral B 90% more strongly than measured, and neutral Au 53% more weakly, though measurements average over sites. A weaker check of sites, mostly against images of nitride alloys, passed with 9 of 10: in eight cases in GaN, AlN and diamond (four from one experiment) r²SCAN puts the solute on the observed side of the core, as its size alone would, and in GaN it picks the dislocation that gathers more Al, but not the one that gathers more Mg. Binding energies in other hosts, and the charge levels, are unchecked. In 15 repeats, a cell with 1.8 times the atoms changed r²SCAN's binding by 0.025 eV (3%) on average, and by up to 0.08 eV (20%) for a charged dopant in GaAs. In 5, a longer line changed it by 0.016 eV (1%) on average. In 29 random cases, two searches from different seeds, one twice as wide and neither with exchanges of atoms, gave main values within 0.05 eV in 25. For a vacancy and an interstitial in SiC they differed by 0.6 and 0.7 eV (19 and 66%). In 6 cases the energy at some charge differed by over 0.1 eV, so the other charges and the levels are less sure. On 67 bindings in 14 semiconductors, r²SCAN in VASP differed by 0.024 eV (2%) on average, and at most by 0.18 eV (43%), for Cu in InP. That leaves out five in which VASP ended in another spin state, and those in which it gave no value. In 58 tests of r²SCAN, PBEsol and RPBE on small cells, these settings gave forces within 0.5% of those at 600 eV with the default cores.", "charge": {"at_the_core": 0, "in_the_perfect_crystal": 0}, "binding_energy_eV": {"r²SCAN": 0.45, "HSE06": 0.41, "dielectric-dependent r²SCAN hybrid": 0.44}, "agreement": "All find attraction. They span 0.04 eV, or 9% of their mean size.", "by_charge": {"+2": {"r²SCAN at the core": "leaves holes in a band", "r²SCAN in the perfect crystal": "not calculated"}, "+1": {"r²SCAN at the core": "8 Si at 2.28–2.59 Å, 1.0 μB, but not stable while the clean core is neutral, so the core itself may hold these carriers", "r²SCAN in the perfect crystal": "10 Si at 2.45–2.74 Å, 1.0 μB"}, "0": {"r²SCAN at the core": "8 Si at 2.28–2.59 Å, 0.0 μB", "r²SCAN in the perfect crystal": "10 Si at 2.44–2.72 Å, 2.0 μB", "binding_eV": {"r²SCAN": 0.45, "HSE06": 0.41}}, "−1": {"r²SCAN at the core": "6 Si at 2.31–2.47 Å, 1.0 μB", "r²SCAN in the perfect crystal": "10 Si at 2.45–2.71 Å, 1.0 μB", "binding_eV": {"r²SCAN": 0.61, "HSE06": 0.69}}, "−2": {"r²SCAN at the core": "6 Si at 2.33–2.43 Å, 0.0 μB, but not stable while the clean core is neutral, so the core itself may hold these carriers", "r²SCAN in the perfect crystal": "10 Si at 2.45–2.69 Å, 0.0 μB, and metastable, as freeing carriers to a band gains 0.21 eV"}}, "charge_levels": {"about": "Transitions between the charges that count, in eV above the perfect crystal's valence edge, so with no shallow, hydrogen-like ones. HSE06 has only the charges that r²SCAN makes stable in or near its gap, at the core or in the crystal. The core's are given only within the window in which the clean core stays neutral, as judged by the clean array's bands and by opening a bond to trap two carriers.", "r²SCAN": {"crystal's_gap": 0.77, "in_the_perfect_crystal": {"0/−1": 0.77}, "window": [0.14, 0.73], "at_the_core": {"0/−1": 0.61}, "binding_eV_with_the_Fermi_level_at_the_window's_ends": [0.45, 0.57]}, "HSE06": {"crystal's_gap": 1.15, "in_the_perfect_crystal": {"+1/0": 0.12, "0/−1": 1.14}, "window": [0.16, 1.11], "at_the_core": {"0/−1": 0.86}, "binding_eV_with_the_Fermi_level_at_the_window's_ends": [0.43, 0.66]}}, "by_place": {"about": "r²SCAN's binding at each unlike place that it relaxed, with the charge 0 there and in the perfect crystal.", "columns": ["x from the core's middle (Å)", "y", "the clean site's volume (% over the crystal's)", "nearest atoms", "binding (eV)"], "rows": [[-1.1, 1.8, -1.1, "8 Si at 2.28–2.59 Å, with 0 μB, for 2 in the crystal", 0.45], [0.0, -1.3, 3.5, "6 Si at 2.29–2.50 Å, with 0 μB, for 2 in the crystal", 0.42], [3.3, -1.4, 0.3, "7 Si at 2.25–2.54 Å, with 0 μB, for 2 in the crystal", 0.32], [-0.2, -1.1, 3.7, "6 Si at 2.32–2.45 Å, with 0 μB, for 2 in the crystal", 0.13], [-3.2, -1.5, -0.1, "7 Si at 2.32–2.62 Å, with 0 μB, for 2 in the crystal", 0.06], [0.4, 0.6, 1.1, "6 Si at 2.27–2.78 Å, with 0 μB, for 2 in the crystal", -0.02]]}, "structures_in_r²SCAN": {"about": "Of the main states. Atoms are given in Å from the guest, with z along the line, and at the core y normal to {111}. The crystal's nearest neighbours are 2.36 Å apart. An interstitial's clean site is the six nearest atoms of the clean cell. A Löwdin charge depends on its basis, and suits only a comparison of the two places.", "clean_core": {"period_ang": 7.7, "in_7.70_ang_of_line": {"rings_of_3_4_5_or_7_atoms": {"5": 3}, "atoms_without_their_four_usual_neighbours": {}}, "shortest_and_longest_bonds_ang": {"Si–Si": [2.31, 2.46]}, "least_and_greatest_bond_angle_deg": [90, 126]}, "at_the_core": {"ang_from_the_core's_middle": 2.1, "side": "the extra half-plane's (compressed)", "clean_site's_Voronoi_volume_percent_over_the_crystal's": -1.1, "electron's_potential_energy_at_the_clean_site_over_the_far_atoms'_eV": 0.08, "nearest_atoms": "8 Si at 2.28–2.59 Å", "host_atoms_that_moved_over_0.3_bonds": 0, "Lowdin_charge_e": 0.1, "moment_added_to_the_cell_muB": 0.0, "atoms": ["Ru 0.00 0.00 0.00", "Si -0.06 2.27 0.11", "Si 1.05 -1.09 1.77", "Si 1.23 -0.97 -1.74", "Si -1.92 -1.20 0.67", "Si -2.19 1.25 0.35", "Si -0.85 -1.92 -1.45", "Si 1.12 1.34 -1.87", "Si 1.09 1.22 2.01", "Si -0.86 -2.11 2.63", "Si -1.94 -1.15 -3.40", "Si 3.15 -2.02 1.63", "Si -3.25 1.98 -1.60"]}, "in_the_perfect_crystal": {"nearest_atoms": "10 Si at 2.44–2.72 Å", "host_atoms_that_moved_over_0.3_bonds": 0, "Lowdin_charge_e": 0.22, "moment_added_to_the_cell_muB": 2.0, "guest's_Hirshfeld_moment_muB": 0.96, "relaxation_volume_from_the_cell's_pressure_ang3": 2.2, "atoms": ["Ru 0.00 0.00 0.00", "Si 1.15 -0.81 -1.99", "Si -2.30 -0.81 0.00", "Si 0.00 2.44 0.00", "Si 1.15 -0.81 2.00", "Si -1.11 -1.57 -1.92", "Si 1.11 1.57 -1.92", "Si 2.22 -1.57 0.00", "Si -2.22 1.57 0.00", "Si -1.11 -1.57 1.93", "Si 1.11 1.57 1.93"]}}, "run_times": ["r²SCAN relaxation of the host alone in the dipole's cell, with a search for lower electronic states, in our DFT code (576 atoms): 293 s on 32 vCPUs (AMD EPYC).", "a search of a defect's sites and shapes, with the learned potential PET-MAD, 2 runs (576 atoms): 326 to 537 s each on 16 vCPUs (AMD EPYC).", "r²SCAN relaxation of the defect in the dipole's cell, with a search for lower electronic states, in our DFT code, 21 runs (577 atoms): 37 to 168 s each on one H100.", "relaxations with a learned potential, and not DFT, 18 runs (577 atoms): 5 to 21 s each on one shared H100.", "HSE06 single point of the defect in the dipole's cell, with a search for lower electronic states, in our DFT code, 4 runs (577 atoms): 58 to 69 s each on one H100.", "HSE06 single point of the host alone in the dipole's cell, with a search for lower electronic states, in our DFT code (576 atoms): 46 s on one H100.", "r²SCAN relaxation of carriers that the clean core traps, in the dipole's cell, with a search for lower electronic states, in our DFT code, 2 runs (576 atoms): 335 to 360 s each on 32 vCPUs (AMD EPYC).", "dielectric-dependent r²SCAN hybrid single point of the defect in the dipole's cell, with a search for lower electronic states, in our DFT code (577 atoms): 77 s on one H100.", "dielectric-dependent r²SCAN hybrid single point of the host alone in the dipole's cell, with a search for lower electronic states, in our DFT code (576 atoms): 57 s on one H200.", "r²SCAN relaxation of the host alone in the perfect supercell, with a search for lower electronic states, in our DFT code (576 atoms): 321 s on 32 vCPUs (AMD EPYC).", "r²SCAN relaxation of the defect in the perfect supercell, with a search for lower electronic states, in our DFT code, 5 runs (577 atoms): 922 to 3,209 s each on 32 vCPUs (AMD EPYC).", "HSE06 single point of the defect in the perfect supercell, with a search for lower electronic states, in our DFT code, 3 runs (577 atoms): 126 to 230 s each on one H200.", "HSE06 single point of the host alone in the perfect supercell, with a search for lower electronic states, in our DFT code (576 atoms): 47 s on one H100.", "HSE06 single point of the defect in the perfect supercell, with a search for lower electronic states, in our DFT code (577 atoms): 71 s on one H100.", "dielectric-dependent r²SCAN hybrid single point of the defect in the perfect supercell, with a search for lower electronic states, in our DFT code (577 atoms): 72 s on one H200.", "dielectric-dependent r²SCAN hybrid single point of the host alone in the perfect supercell, with a search for lower electronic states, in our DFT code (576 atoms): 56 s on one H200."]}